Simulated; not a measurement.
{"formula": "PbH2F6", "space_group": "C2/c", "property": "band gap", "method": {"name": "HSE06, without phonons or spin–orbit coupling, but for the values that name the coupling", "program": "dft"}, "notes": ["The change that spin–orbit coupling makes to the gap is from HSE06 made self-consistent with it."], "values": {"band_gap_eV": 4.36, "gap_type": "direct", "valence_top_at": "Γ", "conduction_bottom_at": "Γ", "least_direct_gap_eV": 4.36, "band_gap_with_spin_orbit_eV": 4.38, "least_direct_gap_with_spin_orbit_eV": 4.38}, "structure": {"cell": {"a": 10.479, "b": 8.131, "c": 4.797, "beta": 106.61}, "sites": [["Pb", "4e", 0, 0.1645, 0.25], ["H", "8f", 0.1283, 0.3363, 0.8005], ["F", "8f", 0.1093, 0.058, 0.6503], ["F", "8f", 0.1075, 0.3743, 0.6001], ["F", "8f", 0.1439, 0.2719, 0.1034]], "relaxed_in": "r²SCAN+rVV10", "starting_structure": "a calculated one from the Alexandria database"}, "ground_state": {"method": "r²SCAN+rVV10", "program": "dft", "energy_above_hull_meV_per_atom": 42, "band_gap_eV": 2.95, "band_gap_with_spin_orbit_eV": 2.98, "magnetic_order": "none"}, "notes_on_the_results": {"on_the_method": {"known_error": "In our tests on ten ionic halides to which it gave 4 to 6 eV, HSE06 was 1.1 to 2.6 eV narrower than the measured band gap."}}, "run_times": {"this_property": ["HSE06 single point with band energies (18 atoms, 60 k-points, bands at 4 k-points): 26 s on 16 vCPUs (Intel Xeon).", "HSE06 single point (18 atoms, 24 k-points): 10 s on 16 vCPUs (Intel Xeon).", "HSE06+SOC single point (18 atoms, 24 k-points): 82 s on 16 vCPUs (Intel Xeon).", "Together these used 31 vCPU-minutes."]}}